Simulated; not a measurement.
{"formula": "Sr2Ni2Ir", "space_group": "Immm", "property": "Mössbauer parameters", "of": {"nucleus": "193Ir"}, "method": {"name": "r²SCAN", "program": "dft", "known_error": "These runs use the DFT code's usual PAW data, as the ground state did."}, "notes": ["The hyperfine field rests on the calculated magnetic order, leaves out its orbital and dipolar parts, which can be as large, and isn't given as a value. It has hardly been tested at this nucleus, and may be several times off.", "Spin–orbit coupling is left out, which can move the gradients at and beside Ir. In our tests it moved some heavy elements' by next to nothing, and Bi's in Bi₂Se₃ by over half.", "The gradients are those of the magnetic state, whose order, uneven filling of the orbitals or slight distortion can give a site a gradient or an asymmetry that the structure's symmetry forbids."], "caution": "The crystal's structure or ground state is in some doubt; see the notes after the results.", "values": {"sites": {"Ir": {"isomer_shift_mm_per_s": 1.84, "quadrupole_splitting_mm_per_s": -1.47, "Vzz_1e21_V_per_m2": -9.11, "asymmetry": 0.53, "Vzz_axis": "along a", "contact_hyperfine_field_T": null}}}, "structure": {"cell": {"a": 4.304, "b": 5.171, "c": 9.381}, "sites": [["Sr", "4i", 0, 0, 0.3075], ["Ni", "4g", 0, 0.2313, 0], ["Ir", "2b", 0, 0.5, 0.5]], "relaxed_in": "r²SCAN", "starting_structure": "a calculated one from the Alexandria database"}, "ground_state": {"method": "r²SCAN", "program": "dft", "energy_above_hull_meV_per_atom": 46, "magnetic_order": "ferromagnetic", "kind_of_order_is_decided_in_this_method": false}, "notes_on_the_results": {"notes": ["The parameters are for atoms at rest. Velocities are for the γ ray of 73 keV. The splitting has the sign of eQVzz, for the ground level's tabulated quadrupole moment Q of +751 mb (Stone, IAEA, INDC(NDS)-0833, 2021).", "At Ir the calculation gives a contact hyperfine field of −0.7 T, counted as positive along the crystal's net spin moment.", "By Löwdin's projections in the DFT code, Ir's d orbitals hold 8.18 electrons, and dxy + dx²−y² − (dxz + dyz)/2 − dz² is +0.35, with z along the axis of Vzz. These counts move charge from anions to cations, so they compare only between sites with like neighbours, and to about 0.03 electron. A positive imbalance makes Vzz more positive, but uneven p orbitals, which aren't counted, often outweigh it.", "The isomer shift is against Ir metal, from the density at the nucleus by a straight line that is fitted to the measured shifts of 7 sites. So few sites make the known error itself unsure, and five of them are complex ions, which we calculated in salts of our own choice.", "The remaining notes are on the crystal's structure and ground state.", "The magnetic order is undecided, since the lowest states are too close to rank with confidence. DFT often gives a metal weak moments that the real one lacks, so this one's may not be real."]}, "run_times": {"this_property": ["r²SCAN single point with electric field gradients (5 atoms, 4,000 k-points, spin-polarised): 88 s on 16 vCPUs (Intel Xeon).", "r²SCAN single point with electric field gradients on a coarser k-mesh as a check (5 atoms, 2,000 k-points, spin-polarised): 78 s on 4 vCPUs (Intel Xeon).", "r²SCAN single point (5 atoms, 864 k-points, spin-polarised): 2.0 min on 4 vCPUs (AMD EPYC).", "Together these used 37 vCPU-minutes."]}}